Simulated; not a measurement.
{"material": "amorphous Ta₆₆N₃₄", "nominal_atomic_percent": {"N": 34.0, "Ta": 66.0}, "how_its_cells_were_made": "The learned potential PET-MAD-S 1.6 cooled 6 melts of about 100 atoms (starting temperature 4200 to 4500 K) at 93 to 300 K/ps, with its pressure corrected to DFT's, to 45% of their starting temperature, and then to 300 K in a few ps. VASP, in r²SCAN at one k-point, without spin, then relaxed each glass's atoms and volume at 0 K. Springs keep nitrogen atoms from pairing while a cell is hot, so a real melt might lose that nitrogen as gas. So fast a quench leaves more disorder than a real glass has, and the composition may really crystallise or unmix.", "cell": "Number 6 of 6. One cell's values scatter about the glass's.", "atoms_in_the_cell": {"N": 34, "Ta": 66}, "structure": {"method": "A learned potential's quench, relaxed in r²SCAN by VASP.", "cubic_cell_side_angstrom": 11.195, "positions_angstrom": {"N": [[4.85, 2.29, 0.58], [11.09, 5.95, 9.81], [5.7, 7.94, 7.09], [3.93, 7.08, 9.54], [4.32, 7.39, 4.04], [0.08, 4.02, 6.22], [0.74, 2.01, 3.88], [4.67, 1.52, 4.7], [6.64, 0.09, 9.64], [8.72, 10.86, 7.81], [5.58, 10.62, 1.55], [7.3, 0.6, 4.7], [2.45, 5.26, 0.72], [3.83, 3.64, 2.87], [2.02, 1.48, 0.3], [0.08, 9.64, 7.82], [10.41, 0.82, 10.5], [9.02, 7.81, 5.31], [8.43, 5.14, 6.79], [1.87, 8.39, 9.04], [2.65, 9.75, 1.28], [11.01, 4.02, 2.39], [4.98, 8.09, 0.43], [10.68, 7.51, 2.33], [2.81, 3.09, 5.54], [2.92, 1.04, 8.13], [0.72, 6.82, 5.19], [2.16, 0.35, 5.02], [3.36, 3.31, 9.53], [7.68, 2.44, 7.06], [9.46, 4.48, 0.1], [9.87, 10.28, 5.26], [0.02, 2.54, 8.47], [6.1, 5.35, 5.46]], "Ta": [[3.78, 2.76, 7.42], [6.04, 9.67, 10.88], [10.2, 5.84, 5.75], [3.86, 8.55, 7.88], [4.38, 6.34, 6.02], [7.3, 1.96, 9.0], [7.85, 1.92, 3.21], [1.84, 6.6, 10.25], [9.01, 0.96, 5.95], [0.44, 4.55, 0.45], [9.41, 6.14, 8.5], [9.47, 0.86, 1.19], [2.09, 10.27, 3.28], [8.74, 7.09, 3.26], [1.44, 7.98, 1.58], [0.62, 4.64, 8.33], [7.79, 4.33, 4.76], [1.9, 10.48, 8.49], [0.33, 5.83, 3.23], [5.25, 3.54, 10.07], [0.75, 10.38, 5.92], [4.81, 3.75, 4.72], [10.57, 0.49, 8.38], [9.45, 8.91, 7.16], [7.9, 9.7, 4.7], [9.55, 3.31, 7.32], [6.1, 1.48, 6.16], [10.33, 3.27, 4.26], [1.72, 2.15, 9.59], [6.79, 9.85, 7.75], [7.36, 6.99, 6.27], [4.67, 0.13, 9.06], [6.61, 1.28, 0.65], [9.93, 6.63, 0.34], [10.75, 8.53, 4.32], [7.59, 4.91, 10.54], [0.91, 1.98, 5.92], [4.39, 8.67, 2.33], [2.39, 7.89, 4.71], [4.33, 6.11, 0.25], [6.06, 6.33, 3.45], [3.11, 3.3, 0.99], [3.73, 11.12, 6.25], [8.17, 8.03, 9.87], [5.5, 0.05, 3.57], [7.51, 9.83, 2.0], [10.15, 9.31, 1.49], [3.27, 5.69, 2.99], [5.91, 6.65, 8.88], [1.02, 7.65, 7.22], [11.06, 8.68, 9.76], [1.98, 4.95, 5.72], [6.45, 4.33, 7.41], [6.92, 7.16, 1.0], [10.62, 0.22, 3.56], [0.7, 2.13, 1.85], [8.62, 10.75, 10.04], [3.37, 5.31, 8.44], [8.78, 4.42, 2.05], [9.8, 2.77, 10.19], [3.25, 8.96, 10.64], [5.86, 3.9, 1.89], [0.77, 10.87, 0.12], [3.7, 0.41, 1.11], [5.23, 9.0, 5.19], [2.91, 1.81, 3.72]]}}, "density": {"method": "The volume that VASP's r²SCAN gave after the learned potential's quench.", "known_error": "Against 31 measured amorphous metals it was 3% high on average, and its root-mean-square error in a change was 9%.", "g_per_cm3": 14.7}, "resistivity": {"method": "Calculated by the Kubo–Greenwood formula, in r²SCAN without spin, by our plane-wave PAW DFT code, at 500 eV on a shifted 3×3×3 mesh. The formula's delta function is broadened to a half-width of 0.1 eV at 1/e of its height. The conductivity is averaged over the axes. The structure is VASP's relaxed one, with no thermal motion, so the temperature enters only by the Fermi function. Spin–orbit coupling, localisation beyond the cell, and a real sample's impurities, voids and surfaces are left out.", "known_error": "It narrowly missed our bar on 93 measured amorphous metals with under 40% of Mn, Fe and Co. It was about 10% low on average, and the root-mean-square error of the logarithm was 26% (32% among films), against 53% for one constant. By a split made afterwards, the 71 that are based on transition metals give 21% against 28%, with 83% of clearly different pairs in the right order, where our bar is 85%. All ten that measure over 300 µΩ cm came out at 0.4 to 0.7 of that. Only one of the 93 held nitrogen, and none was a boride or phosphide of an early transition metal.", "cautions": ["Some of these results are doubtful; see the notes after them."], "at_300_k_microohm_cm": 238.0, "at_other_broadenings_microohm_cm": {"0.05 eV": 234.0, "0.2 eV": 219.0, "0.4 eV": 207.0}, "notes_on_the_results": {"cautions": ["In this cell, Bragg reflections are stronger than in most of our glasses, and such partial order can lower the resistivity.", "In this cell, the program found no broadening at which the conductivity is level at 300 K.", "The ten checked alloys that were calculated at over 200 µΩ cm came out at 0.5 to 1.4 of their measured values, and mostly too low."]}}, "density_of_states": {"method": "Our sums over the same levels, in r²SCAN without spin, by our plane-wave PAW DFT code, each broadened by exp(−x²/s²) with s = 0.15 eV, and counting both spins.", "known_error": "It wasn't checked against measurements. A measured Sommerfeld coefficient is larger than the bare one, by the electrons' coupling to vibrations and spins.", "at_the_fermi_level_per_ev_and_atom": 0.41}, "run_times": ["r²SCAN ground state and Kubo–Greenwood sums in our DFT code (100 atoms): 176 s on 16 vCPUs (AMD EPYC)."]}